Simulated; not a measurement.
{"formula": "La3As2Te", "space_group": "P-3m1", "property": "orbital make-up of the electronic states", "method": {"name": "r²SCAN+rVV10, with Löwdin's projections of the states", "program": "our DFT code", "known_error": "In our tests on 61 crystals, our DFT code and VASP agreed within 0.05 eV on a centre and 1 point on a share nine times in ten, but another choice of orbitals often changes a share by 10 to 60% of itself, and typically moves a centre by 0.1 eV, or by 0.3 for an early metal's d and 0.7 for a metal's p."}, "notes": ["Our DFT code projects the states on free atoms' orbitals, made orthogonal by Löwdin's method, and our own script averages over energy, so counts and shares are approximate.", "A shell's centre is the mean energy of the middle 80% of its filled states, over all its element's atoms, and its marks are the means around their 10% and 90% points. Its count includes its share of the bonds, so a formally empty shell has one too.", "Energies are from the Fermi level, and states are counted down to −12 eV, or −17 for La 5d, As 4s, As 4p, Te 5s and Te 5p. A shell may have gaps between its marks, so its centre is a mean and needn't be a level. Weight in a distant band can pull a mark far out, and the centre too.", "Densities of states are of both spins, and are converged to about 5%, except beside narrow peaks and in dips. Those at the Fermi level are averaged over about 0.1 eV, so beside a steep edge they take in its tail.", "The rest of the states lies in shells that aren't named, such as most elements' outer s, or in no orbital, as between the atoms. Most metals' empty p shells aren't projected on, so their neighbours' counts and shares take in part of that weight.", "The d shell of La is wide enough to take in part of the neighbours' states, so its weight in the filled states and at the Fermi level can be too high.", "The f shell of La is empty in the free atom, so its count is mixed in from other states, and its weight in the filled states and at the Fermi level depends much on the projection.", "These states are calculated without spin–orbit coupling, which would split Te 5p."], "values": {"filled_shells": {"La 5d": {"electrons_per_atom": 2.0, "centre_eV": null, "lower_mark_eV": null, "upper_mark_eV": -0.8}, "La 4f": {"electrons_per_atom": 0.2, "centre_eV": -2.27, "lower_mark_eV": -5.1, "upper_mark_eV": -0.7}, "As 4s": {"electrons_per_atom": 1.5, "centre_eV": -10.45, "lower_mark_eV": -10.7, "upper_mark_eV": -10.3}, "As 4p": {"electrons_per_atom": 3.8, "centre_eV": -2.49, "lower_mark_eV": -3.4, "upper_mark_eV": -1.9}, "Te 5s": {"electrons_per_atom": 1.6, "centre_eV": -11.94, "lower_mark_eV": -12.1, "upper_mark_eV": -11.7}, "Te 5p": {"electrons_per_atom": 4.5, "centre_eV": -3.65, "lower_mark_eV": -4.5, "upper_mark_eV": -2.5}}, "states_at_the_fermi_level_per_eV_per_atom": 0.28, "mean_states_per_eV_per_atom_in_ranges_from_the_fermi_level": {"−1.5 to 0 eV": 0.11, "−0.3 to 0 eV": 0.26, "0 to 0.3 eV": 0.36, "0 to 1.5 eV": 0.81}, "shares_at_the_fermi_level_percent": {"La 5d": 78, "La 4f": 11, "As 4p": 5, "Te 5p": 3, "the rest": 3}, "states_at_the_fermi_level_per_eV_per_atom_of_its_element": {"La 5d": 0.43, "La 4f": 0.059, "As 4s": 0.001, "As 4p": 0.044, "Te 5s": 0.001, "Te 5p": 0.046}}, "structure": {"cell": {"a": 4.409, "c": 10.979}, "sites": [["La", "1a", 0, 0, 0], ["La", "2d", "1/3", "2/3", 0.3095], ["As", "2d", "1/3", "2/3", 0.8377], ["Te", "1b", 0, 0, 0.5]], "relaxed_in": "r²SCAN+rVV10", "starting_structure": "a calculated one from the Open Quantum Materials Database"}, "ground_state": {"method": "r²SCAN+rVV10", "program": "our DFT code", "energy_above_hull_meV_per_atom": 0, "magnetic_order": "none"}, "notes_on_the_results": {"notes": ["Part of La 5d lies far down, among the s bands, which pull its lower mark down to −8.4 eV, and can pull its centre too, which comes out at −2.98 eV, so neither is given as a value.", "Within 1.5 eV of the Fermi level the density of states, per eV and atom and averaged over about 0.1 eV, is highest (2.33) at the upper end of that range. Unaveraged, it is under 0.002, as in a gap or a very light band, from about −1.44 to −0.99 eV."]}, "run_times": {"this_property": ["Our DFT code, r²SCAN+rVV10 single point with density of states (6 atoms, 324 k-points, 1,734-point k-mesh for the density of states): 13 s on 16 vCPUs (AMD EPYC)."]}}